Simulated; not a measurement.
{"formula": "Rb2MgMnCl6", "space_group": "R-3m", "property": "magnetic ordering temperature, exchange couplings and magnons", "method": {"name": "r²SCAN+U+rVV10 (U = 1.7 eV on Mn) fit to collinear orders' energies, with a classical Monte Carlo", "program": "The DFT code and UppASD 6.0.2", "known_error": "On oxides and fluorides with a U it was mostly too low, and came within a quarter of the measured ordering temperature for 7 of 9 in our first test but only 1 of 11 in a second, where it gave 0.1 to 2 times the measured one, and it was far too high for a ferromagnetic iodide."}, "notes": ["These values belong to the calculated collinear order, which may well not be the real one, and another order would have others.", "The couplings are from the energies of collinear orders, with the relaxed crystal held. 9 runs were made, in cells of up to 40 atoms. The k-meshes have 12 to 25 points.", "The model leaves out anisotropy, which can hold a collinear order against a small gain.", "The Curie–Weiss temperature is much rougher than an ordering temperature, and can have the wrong sign where couplings compete.", "A coupling's neighbours are the number of such pairs that an atom of its first site has, on average.", "With the same couplings, quantum spins S would have mean-field and Curie–Weiss temperatures (S + 1)/S times as large as these classical ones.", "With a U the couplings and magnons may still be too strong. Classical spins order too low, which can hide that in the temperature.", "An element's sites are numbered as they come in the structure.", "The remaining notes are on the crystal's structure and ground state.", "In our tests on five chlorides and bromides, the gap in r²SCAN with a U was up to 1.5 eV too narrow.", "r²SCAN+U+rVV10 can choose the wrong magnetic order, or give one to a crystal that really has none."], "caution": "Some of these results are doubtful; see the notes after them.", "structure": {"cell": {"a": 7.059, "c": 35.593}, "sites": [["Rb", "6c", 0, 0, 0.1256], ["Rb", "6c", 0, 0, 0.291], ["Mg", "6c", 0, 0, 0.4131], ["Mn", "3a", 0, 0, 0], ["Mn", "3b", 0, 0, 0.5], ["Cl", "18h", 0.1624, 0.8376, 0.4564], ["Cl", "18h", 0.167, 0.833, 0.0409]], "relaxed_in": "r²SCAN+U+rVV10 (U = 1.7 eV on Mn)", "starting_structure": "a calculated one from the Alexandria database"}, "values": {"neel_temperature_K": null, "mean_field_temperature_K": null, "curie_weiss_temperature_K": -8.3, "model_keeps_the_order": false, "magnon_bandwidth_meV": null, "mean_spins_with_what_they_induce_μB": {"Mn1": 5.0, "Mn2": 5.0}, "chief_couplings": [{"pair": "Mn1–Mn1", "distance_Å": 7.06, "neighbours": 6, "spins": "67% opposed", "J_meV": -0.34}, {"pair": "Mn2–Mn2", "distance_Å": 7.06, "neighbours": 6, "spins": "67% opposed", "J_meV": -0.15}, {"pair": "Mn1–Mn2", "distance_Å": 7.2, "neighbours": 6, "spins": "67% opposed", "J_meV": -0.11}]}, "ground_state": {"method": "r²SCAN+U+rVV10", "program": "dft", "energy_above_hull_meV_per_atom": 5, "magnetic_order": "antiferromagnetic"}, "notes_on_the_results": {"notes": ["They are fitted to E = −Σ J e·e over pairs of unit vectors, so a positive J favours parallel spins. There are 3 couplings, out to 7.2 Å, which take in those of longer bonds. The fit misses the energies by 0.00 meV per spin, where those energies span 1.4 meV per spin.", "All of one atom's couplings add up to: Mn1 +0.90, Mn2 +0.52 meV. In such a sum each counts as positive where it favours this order. In the model, parallel spins lie 1.4 meV per spin above this order, with the structure held.", "Cooled in UppASD, the model ends in a spiral or canted state, 0.04 meV per spin below this order. That gain is 9.9% of the cooled state's energy. In that state the Mn1–Mn1 pairs at 7.06 Å that are parallel in this order have a mean cosine of −0.50, and the Mn1–Mn2 pairs at 7.20 Å that are opposed in this order have a mean cosine of −0.09.", "In a classical Monte Carlo (UppASD) the cooled state orders at 0.97 K, against 4.0 K in mean field. Since that state isn't the collinear order that was calculated, neither of its temperatures is given as a value. Many other orders have almost the same energy, and the order in which the simulated sample began may only be frozen in, so the Monte Carlo's figure is an upper bound.", "The remaining notes are on the crystal's structure and ground state.", "The spins lie 7.1 Å or more apart and hardly couple, so they would be paramagnetic at all but the lowest temperatures."]}, "run_times": {"this_property": ["r²SCAN+U+rVV10 single point, 7 runs (40 atoms, 12 k-points, spin-polarised): 13 to 24 s each on 16 vCPUs (Intel Xeon), summing to 2.1 min.", "r²SCAN+U+rVV10 single point, 2 runs (20 atoms, 25 k-points, spin-polarised): 23 s each on 4 vCPUs (Intel Xeon).", "UppASD, classical Heisenberg Monte Carlo temperature scan with the model's ground state (4 spins and 24 couplings per cell, supercells of some thousands of spins): 27 s on 16 vCPUs (Intel Xeon).", "Together these used 45 vCPU-minutes."]}}